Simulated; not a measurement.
{"formula": "CoAsS", "space_group": "Pmn2_1", "property": "Seebeck coefficient against doping and temperature", "of": {"carriers": "holes"}, "method": {"name": "Boltzmann equation at a constant relaxation time, on r²SCAN's bands with spin–orbit coupling", "program": "The DFT code and BoltzTraP2 26.3.1", "known_error": "In our tests on six undoped semimetals at 300 K, it had the wrong sign in four, and missed the measured coefficients by 9 to 177 μV/K. In later tests with the DFT code on ScAs and WSi₂, whose bands overlap by over 1 eV, it had the right signs, and missed their small coefficients by up to 7 μV/K. In our tests on 18 doped crystals with gaps under 1 eV in r²SCAN, it missed 76 measured coefficients by 24 μV/K in the median, and nine in ten by under 100."}, "notes": ["BoltzTraP2 interpolated the bands from 327 k-points that symmetry leaves distinct, and misses further points near the edges by about 1 meV.", "The undoped values hang on the gap, and the coefficient above all on the assumption that electrons and holes have the same relaxation time.", "Each mass is that of one parabolic band with as many holes and the same conductivity or Seebeck coefficient. Those are of the holes alone, and count the undoped crystal's own among them.", "The values without an axis are for grains of all orientations side by side.", "While one sign of carrier conducts, the coefficient depends on how the relaxation time changes with energy, and not on its length. The second set of values has scattering in proportion to the density of states, which in doped crystals missed measurements by more, nearly always falling short, and sometimes had the wrong sign.", "The highest power factor is sought among the dopings of 10¹⁷ to 10²¹ per cm³ that give the coefficient the carriers' own sign, and leave the Fermi level within 0.5 eV of the gap.", "Doping only moves the Fermi level in the static crystal's bands, which is crude at 10²¹ per cm³. Phonon drag and polarons are left out, and whether the crystal can be so doped or so heated isn't calculated."], "caution": "Some of these results are doubtful; see the notes after them.", "values": {"net_doping_per_cm3": [1e+18, 1e+19, 1e+20, 1e+21], "seebeck_coefficient_microvolt_per_K": {"300 K": [94, 187, 94, 21], "600 K": [39, 66, 137, 43], "900 K": [16, 26, 97, 66]}, "seebeck_coefficient_with_scattering_by_density_of_states_microvolt_per_K": {"300 K": [147, 158, 54, -1], "600 K": [106, 113, 97, 1], "900 K": [91, 92, 96, 8]}, "seebeck_coefficient_by_axis_microvolt_per_K": {"a": {"300 K": [149, 207, 99, 20], "600 K": [101, 121, 150, 41], "900 K": [78, 86, 131, 65]}, "b": {"300 K": [89, 179, 83, 18], "600 K": [10, 36, 116, 37], "900 K": [-30, -20, 59, 58]}, "c": {"300 K": [10, 157, 101, 25], "600 K": [-24, 9, 135, 50], "900 K": [-31, -20, 75, 76]}}, "conductivity_over_relaxation_time_1e18_per_ohm_m_s": {"300 K": [0.47, 0.78, 5.5, 33], "600 K": [2.5, 2.6, 5.5, 32], "900 K": [5.8, 5.8, 7.2, 30]}, "conductivity_over_relaxation_time_by_axis_1e18_per_ohm_m_s": {"a": {"300 K": [0.59, 1.0, 8.0, 52], "600 K": [3.2, 3.4, 8.0, 50], "900 K": [7.4, 7.6, 10, 47]}, "b": {"300 K": [0.47, 0.78, 5.1, 21], "600 K": [2.4, 2.5, 4.7, 21], "900 K": [5.2, 5.2, 5.9, 20]}, "c": {"300 K": [0.35, 0.51, 3.6, 26], "600 K": [2.0, 2.0, 3.8, 25], "900 K": [4.7, 4.7, 5.4, 24]}}, "undoped_seebeck_coefficient_microvolt_per_K": {"300 K": 72, "600 K": 36, "900 K": 15}, "undoped_seebeck_coefficient_with_scattering_by_density_of_states_microvolt_per_K": {"300 K": 138, "600 K": 105, "900 K": 90}, "undoped_seebeck_coefficient_by_axis_microvolt_per_K": {"a": {"300 K": 131, "600 K": 99, "900 K": 77}, "b": {"300 K": 67, "600 K": 6, "900 K": -31}, "c": {"300 K": -17, "600 K": -27, "900 K": -33}}, "undoped_conductivity_over_relaxation_time_1e18_per_ohm_m_s": {"300 K": 0.46, "600 K": 2.5, "900 K": 5.7}, "undoped_conductivity_over_relaxation_time_by_axis_1e18_per_ohm_m_s": {"a": {"300 K": 0.56, "600 K": 3.2, "900 K": 7.4}, "b": {"300 K": 0.46, "600 K": 2.4, "900 K": 5.2}, "c": {"300 K": 0.35, "600 K": 2.0, "900 K": 4.7}}, "undoped_carriers_of_each_sign_per_cm3": {"300 K": 4.9e+18, "600 K": 3e+19, "900 K": 7.8e+19}, "fermi_level_below_the_valence_band_top_eV": {"300 K": [-0.02, 0.01, 0.1, 0.4], "600 K": [-0.01, 0.0, 0.08, 0.39], "900 K": [0.01, 0.02, 0.07, 0.37]}, "conductivity_mass_in_electron_masses": {"300 K": [0.46, 0.46, 0.51, 0.85], "600 K": [0.53, 0.53, 0.56, 0.88], "900 K": [0.61, 0.62, 0.64, 0.94]}, "seebeck_mass_in_electron_masses": {"300 K": [0.7, 0.7, 0.73, 0.7], "600 K": [0.73, 0.73, 0.73, 0.72], "900 K": [0.74, 0.74, 0.74, 0.76]}, "highest_power_factor_over_relaxation_time_1e10_W_per_m_K2_s": {"300 K": 5.2, "600 K": 12, "900 K": 17}, "doping_at_that_power_factor_per_cm3": {"300 K": 6e+19, "600 K": 2e+20, "900 K": 4e+20}, "seebeck_coefficient_at_that_power_factor_microvolt_per_K": {"300 K": 126, "600 K": 113, "900 K": 102}, "gap_of_these_bands_eV": 0.06}, "structure": {"cell": {"a": 3.467, "b": 4.585, "c": 5.546}, "sites": [["Co", "2a", 0, 0.2388, 0], ["As", "2a", 0, 0.4585, 0.3758], ["S", "2a", 0, 0.0512, 0.6258]], "relaxed_in": "r²SCAN", "starting_structure": "a measured one from the Crystallography Open Database"}, "ground_state": {"method": "r²SCAN", "program": "dft", "energy_above_hull_meV_per_atom": 0, "magnetic_order": "none"}, "notes_on_the_results": {"notes": ["The undoped crystal's own electrons and holes change the coefficient by 10 μV/K or more up to 10¹⁹ per cm³ at 300 K, up to 10²⁰ at 600 K and up to 10²⁰ at 900 K, and the second set's often at heavier doping and lower temperature too. Those values hang on the gap, and on giving electrons and holes the same relaxation time. r²SCAN usually makes a gap too narrow. HSE06 gives these bands a gap of 0.78 eV.", "The bands have a gap of 0.06 eV, against a gap of 0.09 eV without spin–orbit coupling. A narrow gap or an overlap can change much with the method, and these results with it.", "Within 0.3 eV of their top, the valence bands have maxima at a point near k = (0, 0.38, 0) (2 valleys). Here k is in the reciprocal axes of the conventional cell. Valleys with a barrier of under 15 meV between them count as one.", "The remaining notes are on the crystal's structure and ground state.", "The crystal's relaxation began in space group P2_1 with 6 atoms in the primitive cell, and ended within 0.03 Å of the higher symmetry of space group Pmn2_1.", "In r²SCAN, a gap as narrow as this crystal's is often half the real one, or less."]}, "run_times": {"this_property": ["r²SCAN+SOC single point with band energies, 3 runs (6 atoms, 200 k-points): from 16 s (bands at 84 k-points) to 25 s (bands at 189 k-points) on 16 vCPUs (AMD EPYC), summing to 59 s.", "BoltzTraP2, band interpolation and Boltzmann transport (6 atoms, 12 bands, 327 irreducible k-points): 7 s on 4 vCPUs (Intel Xeon).", "BoltzTraP2, band interpolation and search for valleys (6 atoms, 12 bands, 327 irreducible k-points): 4 s on 4 vCPUs (Intel Xeon).", "Together these used 16 vCPU-minutes."]}}